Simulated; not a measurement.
{"formula": "Ag2TaSbO6", "space_group": "Fm-3m", "property": "Mössbauer parameters", "of": {"nucleus": "121Sb"}, "method": {"name": "r²SCAN", "program": "dft", "known_error": "In our tests its isomer shifts missed 16 measured ones by 0.5 mm/s on average, and its quadrupole couplings missed 83 measured ones of various elements, three of them Sb's, by 10% in the median."}, "notes": ["The parameters are for atoms at rest. Velocities are for the γ ray of 37.13 keV.", "The isomer shift is against InSb, from the density at the nucleus by a straight line that is fitted to the measured shifts of 16 sites. In our tests that line put InSb itself at +0.47 mm/s, and not at zero. How well it ranks similar crystals hasn't been tested.", "The values leave out spin–orbit coupling.", "The remaining notes are on the crystal's structure and ground state.", "r²SCAN puts Cu's and Ag's filled d levels too high, so such a compound's gap is typically 0.8 to 1.5 eV too narrow, and can close."], "structure": {"cell": {"a": 7.876}, "sites": [["Ag", "8c", 0.25, 0.25, 0.25], ["Ta", "4a", 0, 0, 0], ["Sb", "4b", 0.5, 0.5, 0.5], ["O", "24e", 0.2506, 0, 0]], "relaxed_in": "r²SCAN", "starting_structure": "a calculated one from the Alexandria database"}, "values": {"sites": {"Sb": {"isomer_shift_mm_per_s": 9.53, "quadrupole_coupling_mm_per_s": 0}}}, "ground_state": {"method": "r²SCAN", "program": "dft", "energy_above_hull_meV_per_atom": 52, "magnetic_order": "none"}, "notes_on_the_results": {"notes": ["By Löwdin's projections, Sb's valence shell holds 0.93 s and 1.80 p electrons. These counts move charge from anions to cations, so they compare only between sites with like neighbours, and to about 0.03 electron. In a few test crystals an s electron was worth about −19 mm/s of shift, and a p electron +1."]}, "run_times": {"this_property": ["r²SCAN single point with electric field gradients (10 atoms, 7×7×7 k-mesh): 6 s on 4 vCPUs (AMD EPYC).", "r²SCAN single point (10 atoms, 7×7×7 k-mesh): 6 s on 4 vCPUs (AMD EPYC).", "Together these used 48 vCPU-seconds."]}}